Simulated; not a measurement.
{"formula": "C4H8N2O6U", "space_group": "C2/c", "property": "refractive index and optical absorption", "method": {"name": "r²SCAN+rVV10 by independent particles, moved to HSE06's gap, without excitons, local fields, phonons or spin–orbit coupling", "program": "dft", "known_error": "In our tests on 54 crystals with direct gaps over 1.2 eV, it missed the refractive index measured below the gap by 3% on average, while Abbe numbers were about a quarter too high, and absorption near the edge was often only half the measured."}, "notes": ["The onsets share the error of HSE06's gap.", "Coordinates of k are in the reciprocal axes of the conventional cell.", "The remaining notes are on the crystal's structure and ground state.", "The gap in r²SCAN+rVV10 is typically 20 to 30% too narrow, by our tests.", "With spin–orbit coupling a gap in r²SCAN+rVV10 is usually too narrow, so it needn't be nearer the real one than the gap without."], "caution": "Some of these results are doubtful; see the notes after them.", "structure": {"cell": {"a": 12.779, "b": 7.357, "c": 8.92, "beta": 103.95}, "sites": [["N", "8f", 0.2018, 0.0314, 0.3039], ["H", "8f", 0.0961, 0.5447, 0.1735], ["H", "8f", 0.1006, 0.3555, 0.2988], ["H", "8f", 0.1225, 0.4225, 0.8762], ["H", "8f", 0.241, 0.0939, 0.4037], ["U", "4a", 0, 0, 0], ["C", "8f", 0.1362, 0.4875, 0.2852], ["C", "8f", 0.2461, 0.0336, 0.6975], ["O", "8f", 0.0384, 0.2332, 1.0065], ["O", "8f", 0.0935, 0.0208, 0.2826], ["O", "8f", 0.1849, 0.1098, 0.5799]], "relaxed_in": "r²SCAN+rVV10", "starting_structure": "a measured one from the Crystallography Open Database"}, "values": {"refractive_index_at_long_wavelengths": 1.76, "electronic_permittivity": 3.11, "refractive_index_at_589_nm": 1.82, "refractive_index_at_589_nm_by_polarisation": {"along b": 1.72, "at 50° from a": 1.8, "at 36° from c": 1.93}, "birefringence_at_long_wavelengths": 0.141, "birefringence_at_589_nm": 0.203, "abbe_number": 15, "onset_of_direct_absorption_at_1_per_μm_eV": 3.17, "onset_above_band_gap_eV": 0.0, "onset_of_direct_absorption_at_10_per_μm_eV": 3.27, "direct_absorption_at_589_nm_per_μm": 0, "efficiency_of_an_ideal_solar_cell_0.5_μm_thick_by_direct_absorption_percent": 2.9}, "ground_state": {"method": "r²SCAN+rVV10", "program": "dft", "energy_above_hull_meV_per_atom": 283, "magnetic_order": "none"}, "notes_on_the_results": {"notes": ["Every transition is moved up by 1.52 eV, which makes the least direct gap 3.17 eV, as in HSE06. That is also its band gap.", "The transition across r²SCAN+rVV10's least direct gap, at the zone-boundary point k = (1, 0, 0), is weak: its Kane energy 2|p|²/m is 0.03 eV, as a mean over polarisations. No transition at that point up to 3.0 eV higher has a mean Kane energy of 1 eV.", "Some polarisation reaches 1 per μm at 3.17 eV, and at 3.45 eV all of them do, a spread of 0.28 eV. The first polarisation lies along c and the last along b, 90° apart.", "Up to 10 eV, the mean ε₂, smoothed, has peaks of 2.1 at 3.4 eV, 0.97 at 5.5 eV, 4.1 at 6.6 eV and 3.1 at 8.8 eV.", "Sunlight (AM1.5G) offers 1.1 mA/cm² above the band gap of 3.17 eV, of which a film 500 nm thick on a mirror, with no reflection at its front, absorbs 1.1. With only the radiative loss of a perfect absorber with that gap, a film's efficiency would be 2.9%.", "Local fields would lower the index and the absorption most for light polarised perpendicular to its chains. With an empty 5f shell, the real absorption can begin far under HSE06's gap. UO₃'s begins about 1 eV under it (Wei et al., Chem. Sci. 16, 6744, 2025), and uranyl salts absorb from 2.5 eV (Skrodzki et al., Sci. Rep. 8, 11629, 2018), though our HSE06 gives UO₂F₂ a gap of 5.0 eV. If p, d or f levels of uranium form a band edge, spin–orbit coupling mixes them, which can brighten a weak or forbidden transition, though not one that parity forbids, and can shrink the spread between polarisations. r²SCAN+rVV10 misplaces the f levels of uranium, so the transitions from or to them are unreliable.", "Spin–orbit coupling, which is left out, narrows the least direct gap by 0.18 eV, and may move the onsets by as much.", "A uranyl group also absorbs light from about 2.5 eV (Skrodzki et al., 2018, Sci. Rep. 8, 11629), by an excitation within the group, which a band gap leaves out."]}, "run_times": {"this_property": ["HSE06 single point with band energies (42 atoms, 3×3×3 k-mesh, bands at 5 k-points): 3.9 min on 16 vCPUs (AMD EPYC).", "r²SCAN+rVV10 single point with independent-particle optics, 2 runs (42 atoms, 48 k-points): 27 s (1 k-point for the optics, 79 empty bands) and 4.9 min (124 empty bands) on 16 vCPUs (AMD EPYC).", "Together these used 2.5 vCPU-hours."]}}